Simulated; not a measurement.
{"material": "amorphous SiO₂/largely crystalline HfO₂ with an oxide layer of 50% Al and 50% Ra", "family": "dipole layers between amorphous silica and largely crystalline hafnia", "design": {"dopant": "Ra", "codopant": "Al", "share": 50}, "added_cations_1e14_per_cm2": {"Al": 3.63, "Ra": 3.63}, "method": "Learned potentials made this structure. NEP89 quenched the two films, and PET-MAD relaxed them, and then, with every mass set to 25 u, melted the middle of the stack at 5000 K, held it at 3200 K for 4.5 ps, cooled it to 1400 K in 9 ps and then to 100 K, and relaxed it. r²SCAN at 500 eV (PAW, Γ point, dipole correction) then relaxed it for up to 12 steps, towards 0.12 eV/Å. Atoms tagged 0 stayed where the potentials put them, and those tagged 2 moved as one body. The undoped stacks' and crystalline oxides' values were calculated beforehand in the DFT code, with the same PAW files. A threshold shift is the vacuum step of a blank, which is the same stack with a layer of HfO₂, less this stack's.", "check_against_measurements": "This method missed its check: for six elements, differences between mean shifts were 0.32 V off, where 0.25 was allowed and predicting no change gives 0.44. That supports a large change's direction, and not its size. The other quantities are unchecked. Measured with Al alone, in other stacks: +40 mV for each 10¹⁴/cm² (Suarez-Segovia et al., IEEE Electron Device Letters), and +0.12 V for 0.56 nm of its oxide (Zheng et al., IEEE Transactions on Electron Devices, 2022). No measured shift was compared for Ra.", "limits": "There is no silicon channel, gate metal or fixed charge, and the layer was put at the interface by hand. The potentials have no explicit long-range electrostatics. PET-MAD's energies favour large dipoles more than r²SCAN's do, so it probably exaggerates differences between layers. The slab's free faces can set its gap. The melt's height is fixed by an assumed volume for each oxide, which the added thickness mostly repeats.", "note": "This is one small glass. Its step scatters from glass to glass by 0.6 to 1.2 V, depending on the layer, so only the mean of many is a prediction. A state's shares are as the DFT code divides it among the atoms, and another division would give other shares.", "zero_of_the_shifts": "The blank only adds HfO₂ to HfO₂, which should shift nothing, yet its vacuum step lies 0.26 ± 0.05 V from that of the stack with no layer, for an unknown cause. So the zero of these shifts is unsure by about that much, and those from the blank were mostly more negative than the measured ones.", "threshold_shift_of_all_cells_V": {"mean": -0.494, "standard_error": 0.077, "cells": 127, "mean_from_the_stack_with_no_layer": -0.227}, "r2SCAN": {"vacuum_step_hafnia_less_silica_eV": -2.321, "slab_gap_eV": 3.755, "highest_filled_state_shares": {"O": 0.95, "Si": 0.04, "Hf": 0.0, "Al": 0.01, "Ra": 0.0}, "lowest_empty_state_shares": {"O": 0.39, "Si": 0.0, "Hf": 0.61, "Al": 0.0, "Ra": 0.0}, "threshold_shift_V": 0.969, "largest_force_left_eV_per_angstrom": 0.096, "dopants": {"Al": {"effective_coordination_number": 4.05, "oxygen_bond_angstrom": 1.761, "share_of_its_oxygens_on_Si": 0.59, "share_of_its_oxygens_on_Hf": 0.47}, "Ra": {"effective_coordination_number": 6.86, "oxygen_bond_angstrom": 2.82, "share_of_its_oxygens_on_Si": 0.19, "share_of_its_oxygens_on_Hf": 0.81}}, "Si_O_Si_bridges": 44, "oxygens_on_one_Si": 9, "O_O_bonds": 0}, "structure_from_the_learned_potentials": {"cell_angstrom": [10.5, 10.5, 29.0], "elements": "O O O O Si O O Si O Si O Si O O O O O Si Si O O Si Si Si O Si O O O Si O O O Si Si O O O Si O Si O O Si O Si O O Si O O O O O Si O O O O O O Si O Si Si O O O Si O O Si O O Hf O O O O O Hf O Hf Hf O O O Hf Hf O Hf Hf O O Hf Hf O O O O O O O O O Hf O O Hf Hf O O O O O O O Hf O O O Hf Hf Hf O Hf Hf O O O Hf O O O Hf O O O Hf O Hf O Hf O O O Al Ra Ra O O Al O O Ra O O Ra Al Al O O", "tags": "111010101100111010101010011111110101000001110000000000011001110011110001112212122212112122222111111122121221212212112121112111222212211221112122111111111111111111", "positions_angstrom": [[1.766, 5.035, 11.337], [8.539, 5.964, 9.458], [5.171, 7.974, 13.008], [5.884, 2.443, 5.487], [6.497, 8.872, 13.264], [0.564, 1.267, 5.402], [7.045, 9.424, 11.85], [8.22, 1.629, 8.287], [8.201, 2.161, 9.795], [3.299, 4.64, 10.924], [4.979, 0.571, 7.252], [3.121, 4.092, 7.67], [7.204, 6.458, 11.809], [0.674, 9.494, 9.545], [1.402, 7.419, 12.229], [8.508, 2.124, 5.248], [7.937, 8.394, 9.622], [9.2, 8.319, 5.864], [1.555, 8.298, 8.983], [8.0, 7.351, 5.258], [5.45, 0.666, 9.913], [5.835, 0.018, 8.506], [8.364, 5.643, 11.058], [1.862, 1.843, 8.764], [3.276, 1.653, 5.618], [4.492, 7.898, 8.971], [9.148, 0.037, 10.641], [3.35, 4.675, 9.268], [9.89, 5.795, 11.644], [0.824, 6.346, 11.132], [7.236, 1.762, 12.295], [0.947, 6.914, 9.628], [7.012, 6.582, 7.535], [7.284, 2.758, 10.964], [3.934, 6.487, 6.157], [3.077, 8.527, 9.483], [9.583, 1.3, 7.484], [5.411, 6.386, 5.462], [4.66, 1.943, 6.437], [0.157, 7.94, 5.215], [6.974, 6.236, 5.934], [5.372, 2.406, 14.134], [3.248, 1.791, 9.611], [8.382, 9.14, 10.974], [1.915, 0.639, 7.673], [9.534, 1.0, 5.88], [1.792, 3.168, 7.802], [2.84, 7.321, 5.298], [8.152, 7.243, 8.496], [7.395, 0.229, 8.099], [2.162, 9.77, 5.412], [4.149, 7.168, 7.598], [7.429, 4.682, 5.616], [3.195, 5.057, 6.382], [1.643, 8.293, 5.795], [5.716, 3.026, 10.58], [5.168, 7.03, 10.08], [9.048, 9.944, 5.613], [7.467, 2.858, 7.529], [8.017, 4.097, 11.404], [4.246, 5.482, 11.928], [5.977, 1.25, 13.135], [4.41, 3.12, 7.526], [1.981, 0.748, 6.027], [4.528, 1.86, 10.61], [0.713, 1.582, 9.891], [5.577, 8.969, 8.514], [4.593, 1.147, 12.195], [7.337, 3.072, 5.921], [9.196, 7.953, 7.467], [1.437, 8.235, 7.392], [0.269, 0.163, 10.575], [2.479, 1.468, 14.107], [3.846, 5.657, 19.25], [2.251, 0.507, 23.357], [0.499, 6.906, 23.781], [3.438, 3.134, 11.652], [2.255, 9.754, 21.773], [8.414, 2.128, 16.21], [5.752, 9.761, 21.769], [9.25, 0.508, 23.355], [5.752, 7.234, 21.97], [7.763, 9.325, 17.975], [5.751, 0.511, 23.354], [8.689, 9.852, 16.115], [5.767, 8.786, 17.786], [5.751, 1.984, 21.964], [4.302, 1.805, 18.209], [7.502, 8.348, 22.253], [7.502, 4.465, 23.726], [5.751, 5.76, 23.358], [0.503, 3.093, 22.255], [4.003, 4.465, 23.73], [0.666, 8.28, 20.067], [9.118, 7.961, 15.349], [1.98, 2.311, 15.857], [7.364, 8.897, 19.907], [4.07, 3.141, 20.024], [7.157, 4.416, 15.126], [0.669, 3.038, 20.121], [0.501, 4.463, 23.726], [9.252, 7.229, 21.96], [6.227, 0.831, 18.525], [7.504, 6.908, 23.78], [5.742, 3.334, 17.642], [7.502, 3.098, 22.252], [2.251, 7.226, 21.967], [4.096, 8.237, 20.115], [4.0, 8.346, 22.257], [2.194, 4.082, 19.526], [7.502, 9.716, 23.728], [0.5, 9.713, 23.724], [7.262, 3.286, 19.99], [2.252, 1.976, 21.965], [3.688, 1.112, 16.518], [6.374, 6.067, 18.81], [3.999, 6.906, 23.785], [5.629, 4.513, 19.696], [9.253, 1.979, 21.966], [9.373, 8.351, 11.952], [1.213, 5.711, 19.048], [7.701, 2.355, 18.218], [4.001, 3.097, 22.255], [4.818, 6.947, 17.811], [7.504, 8.148, 14.286], [2.28, 7.328, 19.489], [2.251, 5.757, 23.358], [5.751, 4.512, 21.771], [4.001, 1.656, 23.781], [4.003, 9.715, 23.73], [5.364, 4.02, 15.654], [7.5, 1.658, 23.779], [9.249, 9.757, 21.77], [8.64, 7.705, 17.389], [5.392, 9.727, 19.719], [9.252, 4.506, 21.769], [0.501, 1.655, 23.784], [0.722, 0.909, 16.559], [9.017, 4.154, 15.821], [8.905, 0.676, 18.326], [9.251, 5.759, 23.352], [2.609, 3.078, 17.793], [0.502, 8.343, 22.252], [2.254, 4.505, 21.774], [0.318, 8.566, 14.453], [3.424, 3.762, 14.78], [9.502, 0.803, 16.545], [9.134, 6.05, 19.422], [0.98, 0.392, 19.522], [8.724, 4.075, 17.766], [2.943, 7.775, 17.686], [0.364, 8.78, 12.689], [4.786, 5.849, 16.198], [3.77, 0.381, 19.432], [1.711, 5.761, 14.386], [9.679, 6.02, 15.437], [0.438, 3.536, 15.403], [3.278, 9.595, 14.769], [3.652, 2.542, 13.353], [5.473, 6.71, 11.723], [6.042, 10.343, 13.961], [0.895, 10.32, 12.038]]}, "structure_after_r2SCAN": {"cell_angstrom": [10.5, 10.5, 29.0], "elements": "O O O O Si O O Si O Si O Si O O O O O Si Si O O Si Si Si O Si O O O Si O O O Si Si O O O Si O Si O O Si O Si O O Si O O O O O Si O O O O O O Si O Si Si O O O Si O O Si O O Hf O O O O O Hf O Hf Hf O O O Hf Hf O Hf Hf O O Hf Hf O O O O O O O O O Hf O O Hf Hf O O O O O O O Hf O O O Hf Hf Hf O Hf Hf O O O Hf O O O Hf O O O Hf O Hf O Hf O O O Al Ra Ra O O Al O O Ra O O Ra Al Al O O", "tags": "111010101100111010101010011111110101000001110000000000011001110011110001112212122212112122222111111122121221212212112121112111222212211221112122111111111111111111", "positions_angstrom": [[1.773, 5.056, 11.272], [8.526, 5.924, 9.406], [4.988, 8.089, 12.784], [5.884, 2.443, 5.487], [6.279, 8.975, 13.167], [0.564, 1.267, 5.402], [6.942, 9.487, 11.783], [8.22, 1.629, 8.287], [8.261, 2.149, 9.797], [3.311, 4.739, 10.836], [4.979, 0.571, 7.252], [3.121, 4.092, 7.67], [7.183, 6.486, 11.737], [0.633, 9.499, 9.5], [1.378, 7.454, 12.18], [8.508, 2.124, 5.248], [8.046, 8.35, 9.706], [9.2, 8.319, 5.864], [1.551, 8.309, 8.974], [8.0, 7.351, 5.258], [5.486, 0.718, 9.888], [5.835, 0.018, 8.506], [8.349, 5.659, 11.01], [1.862, 1.843, 8.764], [3.276, 1.653, 5.618], [4.478, 7.902, 8.96], [9.167, 0.013, 10.715], [3.352, 4.766, 9.194], [9.853, 5.914, 11.605], [0.829, 6.349, 11.114], [7.216, 1.795, 12.258], [0.937, 6.934, 9.613], [7.012, 6.582, 7.535], [7.316, 2.782, 10.928], [3.934, 6.487, 6.157], [3.073, 8.55, 9.481], [9.583, 1.3, 7.484], [5.411, 6.386, 5.462], [4.66, 1.943, 6.437], [0.157, 7.94, 5.215], [6.974, 6.236, 5.934], [5.285, 2.558, 13.969], [3.264, 1.732, 9.542], [8.348, 9.155, 11.068], [1.915, 0.639, 7.673], [9.534, 1.0, 5.88], [1.792, 3.168, 7.802], [2.84, 7.321, 5.298], [8.152, 7.243, 8.496], [7.395, 0.229, 8.099], [2.162, 9.77, 5.412], [4.149, 7.168, 7.598], [7.429, 4.682, 5.616], [3.195, 5.057, 6.382], [1.643, 8.293, 5.795], [5.778, 3.074, 10.478], [5.138, 6.96, 10.012], [9.048, 9.944, 5.613], [7.467, 2.858, 7.529], [8.07, 4.109, 11.391], [4.264, 5.494, 11.907], [5.9, 1.35, 13.055], [4.41, 3.12, 7.526], [1.981, 0.748, 6.027], [4.547, 1.937, 10.511], [0.696, 1.603, 9.871], [5.599, 8.966, 8.565], [4.547, 1.235, 12.089], [7.337, 3.072, 5.921], [9.196, 7.953, 7.467], [1.437, 8.235, 7.392], [0.274, 0.177, 10.53], [2.255, 1.749, 13.631], [3.703, 6.031, 18.636], [2.092, 0.872, 22.658], [0.34, 7.271, 23.082], [3.497, 3.202, 11.401], [2.096, 10.119, 21.074], [8.175, 2.457, 15.525], [5.593, 10.126, 21.07], [9.092, 0.874, 22.656], [5.593, 7.6, 21.271], [7.601, 9.718, 17.301], [5.592, 0.876, 22.654], [8.474, 10.196, 15.404], [5.61, 9.147, 17.137], [5.592, 2.35, 21.264], [4.11, 2.128, 17.577], [7.344, 8.713, 21.554], [7.343, 4.831, 23.027], [5.592, 6.126, 22.659], [0.344, 3.459, 21.556], [3.844, 4.83, 23.03], [0.521, 8.625, 19.387], [9.016, 8.232, 14.853], [1.737, 2.577, 15.331], [7.205, 9.277, 19.252], [3.904, 3.518, 19.377], [6.997, 4.813, 14.438], [0.488, 3.454, 19.447], [0.343, 4.829, 23.027], [9.093, 7.594, 21.261], [6.026, 1.188, 17.834], [7.346, 7.273, 23.081], [5.557, 3.708, 17.027], [7.344, 3.463, 21.553], [2.093, 7.592, 21.268], [3.955, 8.584, 19.404], [3.842, 8.711, 21.558], [2.033, 4.459, 18.854], [7.343, 10.081, 23.029], [0.341, 10.078, 23.024], [7.111, 3.637, 19.327], [2.093, 2.342, 21.266], [3.379, 1.304, 16.032], [6.243, 6.414, 18.139], [3.841, 7.272, 23.086], [5.474, 4.855, 18.998], [9.094, 2.345, 21.266], [9.224, 8.494, 12.292], [1.103, 6.069, 18.234], [7.511, 2.721, 17.529], [3.842, 3.462, 21.556], [4.692, 7.334, 17.212], [7.144, 8.166, 14.231], [2.12, 7.685, 18.786], [2.092, 6.122, 22.659], [5.592, 4.878, 21.072], [3.842, 2.022, 23.082], [3.844, 10.08, 23.031], [5.247, 4.432, 15.076], [7.342, 2.023, 23.079], [9.09, 10.122, 21.071], [8.669, 8.184, 16.879], [5.23, 10.104, 19.029], [9.094, 4.872, 21.07], [0.343, 2.02, 23.085], [0.47, 1.217, 16.03], [8.852, 4.472, 15.14], [8.693, 1.034, 17.645], [9.092, 6.125, 22.653], [2.429, 3.419, 17.186], [0.344, 8.708, 21.553], [2.095, 4.871, 21.074], [0.424, 8.77, 14.363], [3.314, 3.994, 14.387], [9.268, 1.14, 15.854], [9.003, 6.37, 18.733], [0.71, 0.797, 18.877], [8.53, 4.396, 17.084], [2.779, 8.112, 16.98], [0.396, 8.829, 12.617], [4.583, 6.238, 15.613], [3.613, 0.772, 18.876], [1.756, 6.202, 14.668], [9.542, 6.329, 15.073], [0.274, 3.865, 14.87], [3.031, 9.845, 14.263], [3.59, 2.716, 13.106], [5.452, 6.744, 11.663], [5.87, 10.442, 13.869], [0.976, 10.315, 11.945]]}, "run_times": ["melt and quench of 2 cells with the learned potential PET-MAD, 64 runs (162 atoms): 1,942 to 4,843 s each on 4 vCPUs (AMD EPYC, Intel Xeon).", "r²SCAN relaxation, 128 runs (162 atoms): 213 to 3,487 s each on 16 vCPUs (AMD EPYC, Intel Xeon).", "HSE06 single point, 4 runs (162 atoms): 489 to 642 s each on 16 vCPUs (AMD EPYC)."]}